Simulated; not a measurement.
{"formula": "AuSiTe", "space_group": "C2/m", "property": "band gap", "method": {"name": "HSE06, without phonons or spin–orbit coupling, but for the values that name the coupling", "program": "dft", "known_error": "In our tests HSE06 closed several narrow gaps, of up to 0.3 eV, and an optical one of 0.75 eV. A zero can also be false where the real crystal has a lower symmetry."}, "notes": ["The calculation keeps the crystal's symmetry, so it could miss a gap that needs orbitals or charges to order, or atoms to pair."], "values": {"band_gap_eV": 0.0, "band_gap_with_spin_orbit_eV": 0.0}, "structure": {"cell": {"a": 11.581, "b": 3.179, "c": 9.44, "beta": 123.65}, "sites": [["Au", "4i", 0.2193, 0, 0.3363], ["Si", "4i", 0.1121, 0, 0.6222], ["Te", "4i", 0.0643, 0, 0.8568]], "relaxed_in": "r²SCAN+rVV10", "starting_structure": "a calculated one from the Alexandria database"}, "ground_state": {"method": "r²SCAN+rVV10", "program": "dft", "energy_above_hull_meV_per_atom": 64, "band_gap_eV": 0.0, "band_gap_with_spin_orbit_eV": 0.0, "magnetic_order": "none"}, "notes_on_the_results": {"notes": ["When HSE06 is made self-consistent with spin–orbit coupling, there is still no gap."]}, "run_times": {"this_property": ["HSE06 single point with band energies (6 atoms, 108 k-points, bands at 10 k-points): 3.6 min on 16 vCPUs (AMD EPYC).", "r²SCAN+SOC single point with band energies (6 atoms, 225 k-points, with a search for the band edges over many further k-points): 17 s on 16 vCPUs (AMD EPYC).", "HSE06+SOC single point with band energies (6 atoms, 108 k-points, bands at 4 k-points): 7.6 min on 16 vCPUs (AMD EPYC).", "r²SCAN single point (6 atoms, 81 k-points): 6 s on 4 vCPUs (AMD EPYC).", "r²SCAN single point (6 atoms, 735 k-points): 10 s on 16 vCPUs (AMD EPYC).", "r²SCAN single point with band energies (6 atoms, 400 k-points, bands at 424 k-points): 11 s on 16 vCPUs (AMD EPYC).", "Together these used 3.2 vCPU-hours."]}}